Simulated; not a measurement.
{"formula": "Y4NiPt3", "space_group": "Pm", "property": "plasma frequency and Fermi velocity", "method": {"name": "r²SCAN", "program": "The DFT code and BoltzTraP2 26.3.1", "known_error": "In our tests on 28 metals, its plasma frequencies missed the measured ones by 13% in the median and were mostly too high, most of all in the magnets Fe and FeSn, at 1.7 and 2.6 times the measured."}, "notes": ["BoltzTraP2 interpolated the bands from 872 irreducible k-points. The sums over the Fermi surface are at 300 K, without spin–orbit coupling. The plasma frequency is Drude's, unscreened. All electrons are taken to have one mean free path λ, which isn't calculated. Correlations that make electrons heavier are left out."], "values": {"plasma_frequency_eV": 3.63, "rms_fermi_velocity_1e5_m_per_s": 4.22, "resistivity_times_mean_free_path_1e-16_ohm_m2": 16.6, "lowest_plasma_frequency_eV": 2.88, "highest_plasma_frequency_eV": 4.11, "resistivity_times_mean_free_path_along_best_axis_1e-16_ohm_m2": 13.4, "resistivity_times_mean_free_path_along_worst_axis_1e-16_ohm_m2": 25.0}, "structure": {"cell": {"a": 5.537, "b": 4.401, "c": 7.11, "beta": 90.64}, "sites": [["Y", "1a", 0, 0, 0], ["Y", "1a", 0.2256, 0, 0.5028], ["Y", "1b", 0.4981, 0.5, 0.8632], ["Y", "1b", 0.7221, 0.5, 0.3658], ["Ni", "1a", 0.7264, 0, 0.6456], ["Pt", "1a", 0.5169, 0, 0.1369], ["Pt", "1b", 0.2079, 0.5, 0.2284], ["Pt", "1b", 0.9933, 0.5, 0.7197]], "relaxed_in": "r²SCAN", "starting_structure": "a calculated one from the Open Quantum Materials Database"}, "ground_state": {"method": "r²SCAN", "program": "dft", "energy_above_hull_meV_per_atom": 1, "magnetic_order": "none"}, "notes_on_the_results": {"notes": ["The plasma frequency is 4.11 eV along b, 3.77 along c and 2.88 along a, with a root mean square of 3.63. On their own k-mesh, these sums have 0.61 states per eV and atom at the Fermi level.", "The resistivity times λ is 13.4 × 10⁻¹⁶ Ω m² along b, 15.2 along c and 25.0 along a, with a harmonic mean of 16.6."]}, "run_times": {"this_property": ["r²SCAN single point with band energies, 5 runs (8 atoms, 240 k-points): from 13 s (bands at 124 k-points) to 28 s (bands at 872 k-points) on 16 vCPUs (AMD EPYC), summing to 1.7 min.", "BoltzTraP2, band interpolation and Boltzmann transport, 3 runs (8 atoms, 4 bands): from 3 s (330 irreducible k-points) to 6 s (872 irreducible k-points) on 4 vCPUs (AMD EPYC), summing to 13 s.", "Together these used 28 vCPU-minutes."]}}